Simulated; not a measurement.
{"formula": "BaMnP2O7", "space_group": "P-1", "property": "Bader charges", "method": {"name": "r²SCAN+U (U = 1.7 eV on Mn), with Bader's analysis of the density", "program": "our DFT code", "known_error": "In our tests on over 100 crystals, our DFT code's and VASP's mean charges of an element differed by 0.01 e in the median, and by about 0.3 e at most, in perchlorates, where our DFT code's match a calculation with all the electrons."}, "notes": ["Sites are numbered by element in the order of the structure's list, and are given only where an element's atoms differ by 0.05 e or more.", "A Bader charge is not an oxidation state: in a salt it's usually smaller, and in an alloy it also counts how the atoms share the space.", "Our own script averages the atoms' charges, and gives any maximum of the density on a bond between two like atoms of a non-metal or metalloid to those atoms.", "The remaining notes are on the crystal's structure and ground state.", "In our tests on oxides of divalent Mn or Ni, the gap in r²SCAN with a U was mostly too narrow, by up to 1.8 eV.", "r²SCAN+U can choose the wrong magnetic order, or give one to a crystal that really has none."], "structure": {"cell": {"a": 5.475, "b": 7.21, "c": 7.609, "alpha": 102.42, "beta": 90.58, "gamma": 93.63}, "sites": [["Ba", "2i", 0.2224, 0.2712, 0.4342], ["Mn", "2i", 0.2057, 0.1224, 0.8971], ["P", "2i", 0.2856, 0.6766, 0.9025], ["P", "2i", 0.2871, 0.7681, 0.2929], ["O", "2i", 0.0656, 0.8899, 0.3059], ["O", "2i", 0.0944, 0.8268, 0.9013], ["O", "2i", 0.2274, 0.4945, 0.7692], ["O", "2i", 0.2667, 0.6245, 0.0988], ["O", "2i", 0.2797, 0.6483, 0.4333], ["O", "2i", 0.4577, 0.2304, 0.1074], ["O", "2i", 0.4742, 0.1089, 0.698]], "relaxed_in": "r²SCAN+U (U = 1.7 eV on Mn)", "starting_structure": "a calculated one from the Materials Project"}, "values": {"mean_charges_e": {"Ba": 1.71, "Mn": 1.6, "P": 3.87, "O": -1.58}, "charges_of_unlike_sites_e": {"O1": -1.57, "O2": -1.57, "O3": -1.57, "O4": -1.62, "O5": -1.57, "O6": -1.57, "O7": -1.57}, "mean_basin_volumes_Å3": {"Ba": 23.7, "Mn": 11.1, "P": 2.8, "O": 15.1}}, "ground_state": {"method": "r²SCAN+U", "program": "our DFT code", "energy_above_hull_meV_per_atom": 0, "magnetic_order": "antiferromagnetic"}, "run_times": {"this_property": ["Our DFT code, r²SCAN+U single point with Bader charges (44 atoms, 72 k-points, spin-polarised): 87 s on 16 vCPUs (AMD EPYC)."]}}